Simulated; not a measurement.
{"formula": "K2PdBi2", "space_group": "Cmcm", "property": "spin–orbit splittings at the band edges", "method": {"name": "r²SCAN with spin–orbit coupling", "program": "dft", "known_error": "In our tests on 11 semiconductors with no atom heavier than tellurium, r²SCAN's split-off energies were typically 5% under the measured ones (in Carrier and Wei, arXiv:cond-mat/0403409), while its gaps are usually too narrow, and its spin splittings have had only one test against measurement (Sakano et al., arXiv:1205.3005)."}, "notes": ["The bands, and so the gap, were made self-consistent with spin–orbit coupling, with no atom moved.", "The crystal has an inversion, which with time reversal keeps every level twofold, so no band's spins are split.", "Coordinates of k are in the reciprocal axes of the conventional cell.", "The remaining notes are on the crystal's structure and ground state.", "Without spin–orbit coupling, the gap in r²SCAN+rVV10 of a compound of Pb, Bi or Po can be far wider than the real one, as it is in PbTe and Bi₂Te₃."], "structure": {"cell": {"a": 7.07, "b": 14.648, "c": 6.439}, "sites": [["K", "4c", 0, 0.19, 0.25], ["K", "4c", 0, 0.5989, 0.25], ["Pd", "4a", 0, 0, 0], ["Bi", "8g", 0.2113, 0.8877, 0.25]], "relaxed_in": "r²SCAN+rVV10", "starting_structure": "a calculated one, made by putting other elements into a structure from the Materials Project or the Crystallography Open Database and relaxing it with the learned potential PET-OMat"}, "values": {"r²SCAN_gap_without_the_coupling_eV": 0.49, "r²SCAN_gap_with_the_coupling_eV": 0.42, "valence_top_at": "Γ", "conduction_bottom_at": "near k = (0.46, 0.01, 0)", "valence_spin_splitting_meV": 0, "valence_spin_splitting_coefficient_α_eV_Å": 0, "conduction_spin_splitting_meV": 0, "conduction_spin_splitting_coefficient_α_eV_Å": 0}, "ground_state": {"method": "r²SCAN+rVV10", "program": "dft", "energy_above_hull_meV_per_atom": 0, "magnetic_order": "none"}, "notes_on_the_results": {"notes": ["Without the coupling, neither edge is a threefold level that lies clear of the other bands, so no split-off energy is given."]}, "run_times": {"this_property": ["r²SCAN single point, 2 runs (10 atoms): 8 s (36 k-points) and 9 s (120 k-points) on 4 vCPUs.", "r²SCAN single point with band energies, 4 runs (10 atoms, 90 k-points): from 13 s (bands at 19 k-points) to 25 s (bands at 93 k-points) on 4 vCPUs, summing to 69 s.", "r²SCAN+SOC single point with band energies (10 atoms, 48 k-points, with a search for the band edges over many further k-points): 12 s on 16 vCPUs (AMD EPYC).", "Together these used 8.9 vCPU-minutes."]}}